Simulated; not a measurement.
{"formula": "FrAgThS3", "space_group": "Cmcm", "property": "electric field gradients and quadrupole couplings", "method": {"name": "r²SCAN+rVV10", "program": "dft", "known_error": "In our tests on 74 crystals, 83 quadrupole couplings of various elements lay typically 10% from the measured ones, and within 25% four times in five, though small ones can be far off."}, "notes": ["The gradients are for atoms at rest. Vzz is the tensor's principal value of largest size. A coupling is the size of eQVzz/h, for the isotope's tabulated quadrupole moment Q (Stone, IAEA, INDC(NDS)-0833, 2021). A site's number counts its element's sites in the structure's order.", "Spin–orbit coupling is left out, which can move the gradients at and beside Th. In our tests it moved some heavy elements' by next to nothing, and Bi's in Bi₂Se₃ by over half.", "We haven't compared a gradient at Fr and Th with measurement, so the known error doesn't cover it.", "The remaining notes are on the crystal's structure and ground state.", "Nearly all the compounds of Fr from which the hull is built are copies of like elements' compounds, so a missing competing phase is likelier than usual.", "r²SCAN+rVV10 puts Cu's and Ag's filled d levels too high, so such a compound's gap is typically 0.6 to 1.1 eV too narrow, and can close."], "caution": "Some of these results are doubtful; see the notes after them.", "structure": {"cell": {"a": 4.213, "b": 15.404, "c": 10.75}, "sites": [["Fr", "4c", 0, 0.2587, 0.25], ["Ag", "4c", 0, 0.5423, 0.25], ["Th", "4a", 0, 0, 0], ["S", "4c", 0, 0.9454, 0.25], ["S", "8f", 0, 0.3828, 0.5426]], "relaxed_in": "r²SCAN+rVV10", "starting_structure": "a guess, made by putting other elements into another crystal's structure, with its cell estimated from like compounds, by learned potentials and a fit to DFT's volumes"}, "values": {"sites": {"Fr": {"Vzz_1e21_V_per_m2": 16.1, "asymmetry": 0.14}, "Ag": {"Vzz_1e21_V_per_m2": -3.82, "asymmetry": 0.45}, "Th": {"Vzz_1e21_V_per_m2": -16.1, "asymmetry": 0.81, "isotope": "229Th", "quadrupole_coupling_size_MHz": 1211, "highest_NQR_line_MHz": 331}, "S1": {"Vzz_1e21_V_per_m2": -3.91, "asymmetry": 0.92, "Vzz_axis": "along c", "isotope": "33S", "quadrupole_coupling_size_MHz": 6.57, "highest_NQR_line_MHz": 3.71}, "S2": {"Vzz_1e21_V_per_m2": 5.72, "asymmetry": 0.07, "Vzz_axis": "towards a neighbouring Ag", "isotope": "33S", "quadrupole_coupling_size_MHz": 9.59, "highest_NQR_line_MHz": 4.8}}}, "ground_state": {"method": "r²SCAN+rVV10", "program": "dft", "energy_above_hull_meV_per_atom": 0, "magnetic_order": "none"}, "notes_on_the_results": {"notes": ["By Löwdin's projections, S1's p orbital along the axis of Vzz holds 1.57 electrons, and the two across it 1.63 each on average; S2's p orbital along the axis of Vzz holds 1.58 electrons, and the two across it 1.62 each on average. These counts move charge from anions to cations, so they compare only between sites with like neighbours, and to about 0.03 electron. In our tests an imbalance of under 0.2 electron followed the gradient poorly.", "Where the asymmetry is near 1, Vzz's sign and axis say little."]}, "run_times": {"this_property": ["r²SCAN+rVV10 single point with electric field gradients (12 atoms, 120 k-points): 62 s on 4 vCPUs (Intel Xeon).", "r²SCAN+rVV10 single point (12 atoms, 120 k-points): 61 s on 4 vCPUs (Intel Xeon).", "Together these used 8.2 vCPU-minutes."]}}